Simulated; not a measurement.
{"material": "amorphous Si₉₅Al₅ oxynitride with 33% N", "nominal_atomic_percent": {"Al": 1.86, "N": 20.76, "O": 42.14, "Si": 35.25}, "how_its_cells_were_made": "The learned potential PET-MAD-S 1.6 cooled 6 melts of about 98 atoms (starting temperature 3700 to 4300 K) at 82 to 96 K/ps, with its pressure corrected to DFT's, to 45% of their starting temperature, and then to 300 K in a few ps. VASP, in r²SCAN+rVV10 without spin, then relaxed each glass's atoms and volume at 0 K. Springs kept the hot anions from pairing. So fast a quench leaves more disorder than a real glass has, and the composition may really crystallise or unmix.", "cell": "Number 3 of 6. One cell's values scatter about the glass's.", "atoms_in_the_cell": {"Al": 1, "N": 21, "O": 42, "Si": 36}, "structure": {"method": "A learned potential's quench, last relaxed in r²SCAN+rVV10 by our DFT code.", "cubic_cell_side_angstrom": 10.775, "positions_angstrom": {"Al": [[9.89, 2.9, 2.8]], "N": [[9.45, 1.53, 1.59], [1.61, 9.26, 8.56], [3.01, 7.47, 10.76], [1.33, 5.36, 10.4], [6.4, 0.01, 5.63], [2.38, 5.24, 3.61], [2.34, 10.6, 3.31], [7.18, 0.23, 3.11], [7.78, 7.54, 0.17], [10.75, 7.77, 10.36], [5.43, 7.6, 9.57], [8.28, 8.41, 6.06], [4.06, 1.19, 5.09], [3.33, 4.3, 1.11], [3.42, 9.34, 5.83], [5.57, 9.22, 1.3], [6.83, 9.95, 9.66], [4.02, 9.75, 8.65], [10.45, 2.16, 7.21], [2.84, 9.93, 0.55], [10.64, 2.85, 10.15]], "O": [[5.72, 3.56, 0.16], [4.82, 9.66, 3.92], [6.57, 1.81, 9.0], [3.28, 7.32, 7.84], [3.96, 5.37, 9.42], [8.32, 9.97, 1.04], [6.98, 5.28, 9.76], [8.01, 0.02, 7.49], [10.71, 10.5, 10.32], [2.93, 3.41, 5.67], [6.79, 1.28, 0.77], [9.69, 8.93, 8.3], [8.36, 3.76, 2.94], [1.78, 7.93, 4.31], [6.74, 5.5, 7.23], [5.41, 3.39, 6.47], [3.43, 8.21, 2.59], [6.43, 2.46, 4.27], [8.78, 6.58, 8.61], [2.6, 3.32, 9.31], [1.06, 6.94, 1.89], [2.11, 0.87, 9.38], [5.51, 6.04, 0.97], [4.57, 0.9, 2.42], [9.75, 4.34, 5.83], [0.57, 3.91, 1.8], [8.65, 1.67, 5.19], [6.01, 8.94, 7.26], [1.14, 1.22, 1.15], [1.55, 5.47, 6.09], [10.77, 2.62, 4.27], [10.38, 6.81, 6.71], [10.69, 6.14, 4.14], [9.57, 5.39, 0.17], [8.97, 1.3, 9.5], [4.37, 1.52, 10.26], [6.78, 4.99, 4.77], [8.68, 3.86, 8.45], [4.32, 5.62, 5.68], [5.59, 4.15, 2.7], [3.86, 1.75, 7.63], [2.66, 2.58, 3.05]], "Si": [[9.96, 2.65, 5.71], [5.62, 10.4, 2.61], [5.79, 4.92, 6.03], [10.73, 5.61, 5.69], [9.24, 7.81, 7.21], [7.32, 9.65, 6.55], [10.47, 1.27, 0.2], [7.8, 5.18, 8.39], [9.26, 6.88, 10.31], [2.85, 4.97, 5.28], [7.12, 9.14, 0.37], [2.82, 4.58, 10.26], [2.01, 0.03, 1.68], [2.98, 9.03, 4.02], [2.24, 4.01, 2.42], [1.31, 6.62, 3.46], [0.1, 9.19, 9.35], [7.25, 1.12, 4.62], [5.6, 9.13, 8.8], [0.07, 4.34, 0.16], [5.04, 4.5, 1.27], [4.75, 10.42, 5.44], [9.77, 2.6, 8.62], [3.4, 1.24, 3.55], [1.36, 6.96, 0.29], [2.66, 10.15, 9.6], [4.1, 2.46, 6.22], [6.91, 3.86, 3.62], [6.42, 6.57, 10.52], [8.03, 0.67, 1.68], [7.62, 0.55, 8.93], [3.29, 1.91, 9.11], [3.85, 6.97, 9.32], [2.98, 8.9, 7.48], [5.89, 2.05, 10.45], [3.87, 8.59, 1.09]]}}, "density": {"method": "The volume that VASP's r²SCAN+rVV10 gave after the learned potential's quench.", "known_error": "It was 4% from the measured density (root mean square) in 45 oxide glasses and dense films.", "g_per_cm3": 2.66}, "thermal_conductivity": {"method": "Calculated by the harmonic theory of Allen and Feldman, in r²SCAN+rVV10 without spin, by our plane-wave PAW DFT code. That relaxed the cell's atoms again at its volume, to 0.003 eV/Å, and found its force constants by perturbation theory, at 500 eV and Γ. They were interpolated to 4×4×4 wavevectors, with the long-ranged forces of the Born charges. A mode's diffusivity sums its couplings to the others by the heat flux, and we gave that sum's delta function a Gaussian's standard deviation of 1.7 meV, which is four spacings of the lower half of the modes. The modes have Bose–Einstein statistics, and the structure is frozen at every temperature. Anharmonicity, the long free paths of sound waves, any electrons' heat and a film's interfaces are left out.", "known_error": "It usually reads low, and it failed its check on films. For about 55 bulk oxide glasses at room temperature, it gave a median 0.8 of the measured value, and 0.65 to 1.1 for eight in ten. About a quarter of those were measured as diffusivities, which we multiplied by our own heat capacities. For 19 oxide and nitride films the median was 0.8 too, but that range was 0.5 to 1.6, and it predicted the changes between one laboratory's films no better than assuming none. In–Zn and In–Ga–Zn oxides read 0.45 to 0.75, and no oxide of Hf or Zr could be checked. Other temperatures are nearly unchecked, and the cold values can be much lower still, as Si₃N₄'s was at 100 K.", "at_300_k_w_per_m_k": 1.07, "along_x_y_and_z_at_300_k_w_per_m_k": [1.03, 1.08, 1.11], "by_temperature_w_per_m_k": {"100 K": 0.432, "150 K": 0.669, "200 K": 0.845, "250 K": 0.974, "300 K": 1.07, "400 K": 1.21, "500 K": 1.29, "600 K": 1.35}}, "dielectric_response": {"method": "Perturbation theory in r²SCAN+rVV10 by our DFT code, on a shifted 2×2×2 mesh, with the ions' part from the harmonic modes at Γ. One soft mode can dominate that part in a cell.", "known_error": "These weren't themselves checked against measurements. In 356 oxide cells both constants were a median 2% above those of a method in VASP, whose static constant erred by about 25% against measured oxides. That one was 1.6 to 1.8 times too high for five of nine films with much La or Zr, and only 0.4 to 0.6 of the four highest measured constants, those of Nb₂O₅, SrTa₂O₆, LaLuO₃ and a bismuth borate.", "electronic_dielectric_constant": 2.84, "static_dielectric_constant": 5.93, "mean_born_charges_e": {"Al": 2.84, "N": -2.12, "O": -1.79, "Si": 3.24}}, "run_times": ["r²SCAN+rVV10 relaxation, perturbation theory with a field and Allen–Feldman sums in our DFT code (100 atoms): 452 s on 16 vCPUs (AMD EPYC)."]}